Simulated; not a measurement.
{"formula": "TiNiSn", "space_group": "F-43m", "property": "the elastic constants, and the bulk, shear and Young's moduli", "method": {"name": "small strains, starting from the crystal as relaxed in r²SCAN", "program": "VASP 6.6.1", "run_in": "r²SCAN", "as_run": ["VASP strained the relaxed crystal, in r²SCAN."], "in_general": "The cell is strained slightly along each independent direction, its atoms are relaxed, and the elastic constants are read from the stresses, in the ground state's own method and magnetic order. The moduli are Hill's means for a dense polycrystal at 0 K. They say how a perfect crystal gives at first, and nothing of when it yields or breaks. Our DFT code, VASP or ABINIT gives the forces and stresses, and our own scripts fit the constants to them. Outside our DFT code they also relax the atoms, and they correct VASP's stress for its cutoff."}, "notes": ["VASP strained the relaxed crystal, in r²SCAN."], "structure": {"cell": {"a": 5.906}, "sites": [["Ti", "4a", 0, 0, 0], ["Ni", "4c", 0.25, 0.25, 0.25], ["Sn", "4b", 0.5, 0.5, 0.5]], "relaxed_in": "r²SCAN", "starting_structure": "a calculated one from the Materials Project"}, "values": {"bulk_modulus_in_GPa": 137, "shear_modulus_in_GPa": 76, "Young's_modulus_in_GPa": 193}, "notes_on_the_results": {"notes": ["Elastic constants in GPa (atoms relaxed under strains of about 1%): C₁₁ = 246, C₁₂ = 82.0, C₄₄ = 72.5.", "A polycrystal, by Hill's mean: bulk modulus 137 GPa, shear modulus 76.2 GPa, Young's modulus 193 GPa, Poisson's ratio 0.27."]}, "run_times": {"this_calculation": ["The learned potential PET-OMat, finite-difference Hessian to precondition DFT's relaxation, 2 runs (3 atoms): 8 to 9 s each on 4 vCPUs (AMD EPYC).", "VASP, r²SCAN relaxation in a fixed cell for the elastic constants, 2 runs (3 atoms, 1,024 k-points, 2 steps): 2.9 to 3.6 min each on 16 vCPUs.", "Together these used 1.8 vCPU-hours."]}}